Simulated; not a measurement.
{"material": "amorphous Ti₅₉Ta₃₃Ni₈", "nominal_atomic_percent": {"Ni": 8.0, "Ta": 33.0, "Ti": 59.0}, "how_its_cells_were_made": "The learned potential PET-MAD-S 1.6 cooled 6 melts of about 100 atoms (starting temperature 1900 to 2300 K) at 15 to 54 K/ps, with its pressure corrected to DFT's, to 45% of their starting temperature, and then to 300 K in a few ps. VASP, in r²SCAN at one k-point, without spin, then relaxed each glass's atoms and volume at 0 K. So fast a quench leaves more disorder than a real glass has, and the composition may really crystallise or unmix.", "cell": "Number 5 of 5. One cell's values scatter about the glass's.", "atoms_in_the_cell": {"Ni": 8, "Ta": 34, "Ti": 60}, "structure": {"method": "A learned potential's quench, relaxed in r²SCAN by VASP.", "cubic_cell_side_angstrom": 12.037, "positions_angstrom": {"Ni": [[10.72, 7.11, 7.0], [8.49, 11.06, 2.96], [8.49, 7.97, 0.87], [2.56, 2.73, 4.95], [4.62, 10.81, 0.21], [0.77, 6.01, 2.89], [11.98, 7.96, 4.59], [8.7, 0.81, 9.79]], "Ta": [[11.44, 2.11, 9.01], [11.85, 4.78, 7.82], [6.83, 6.32, 5.71], [8.39, 5.21, 11.63], [1.76, 3.3, 10.02], [6.71, 1.61, 8.39], [9.11, 3.37, 8.76], [7.86, 3.34, 1.5], [0.4, 11.85, 1.73], [9.61, 2.7, 11.45], [7.86, 10.78, 8.08], [1.55, 10.08, 5.21], [7.48, 7.5, 10.39], [0.39, 7.07, 9.67], [10.73, 0.14, 11.48], [0.73, 9.06, 2.07], [8.33, 5.99, 3.05], [4.48, 2.06, 6.72], [5.81, 9.37, 9.17], [5.22, 6.77, 8.39], [2.5, 5.48, 8.1], [2.85, 5.82, 10.81], [3.73, 7.1, 6.04], [5.0, 11.53, 7.75], [10.22, 0.83, 4.39], [7.6, 1.3, 3.29], [5.31, 1.19, 0.99], [1.59, 4.42, 1.13], [4.61, 3.8, 8.96], [3.51, 6.48, 1.36], [5.15, 6.67, 3.62], [2.85, 11.02, 2.69], [9.2, 7.9, 5.1], [9.67, 6.05, 9.19]], "Ti": [[7.1, 4.95, 8.63], [6.23, 11.82, 10.53], [11.97, 9.66, 11.24], [2.24, 0.12, 7.67], [10.96, 5.69, 4.44], [6.29, 9.23, 6.18], [8.01, 0.5, 0.48], [6.96, 9.9, 0.68], [6.61, 2.76, 10.94], [2.45, 9.14, 0.03], [0.86, 9.87, 8.48], [10.62, 4.69, 1.51], [1.5, 5.15, 5.48], [10.6, 11.44, 8.78], [7.3, 8.82, 3.31], [6.44, 6.83, 1.18], [3.59, 11.98, 5.25], [0.34, 2.32, 0.26], [3.39, 9.51, 7.22], [10.29, 8.74, 9.0], [11.48, 4.76, 10.86], [4.91, 1.91, 3.85], [3.3, 10.71, 9.92], [4.83, 8.19, 11.33], [9.92, 10.3, 1.3], [1.07, 0.3, 10.09], [3.94, 1.3, 9.73], [8.69, 10.64, 5.45], [1.09, 0.91, 4.37], [5.24, 4.16, 1.6], [6.46, 4.12, 3.98], [2.7, 1.86, 2.25], [6.6, 0.29, 5.66], [4.73, 8.93, 1.92], [0.74, 6.86, 0.42], [8.68, 10.14, 10.72], [10.2, 1.48, 1.86], [7.26, 3.09, 6.27], [9.17, 5.07, 6.49], [4.29, 9.47, 4.55], [1.76, 2.78, 7.23], [11.17, 2.98, 5.94], [1.03, 7.57, 6.83], [2.87, 8.09, 9.37], [5.6, 5.41, 11.02], [11.1, 10.31, 3.87], [2.32, 7.57, 3.8], [3.22, 4.5, 3.47], [4.59, 4.66, 6.19], [10.32, 7.39, 11.57], [2.66, 0.37, 0.11], [9.16, 1.13, 6.93], [3.72, 3.12, 11.79], [7.99, 7.83, 7.68], [11.79, 0.26, 6.55], [0.29, 3.19, 3.24], [9.25, 3.51, 4.05], [11.01, 9.68, 6.51], [10.37, 7.67, 2.47], [5.75, 11.3, 2.98]]}}, "density": {"method": "The volume that VASP's r²SCAN gave after the learned potential's quench.", "known_error": "Against 31 measured amorphous metals it was 3% high on average, and its root-mean-square error in a change was 9%.", "g_per_cm3": 9.04}, "resistivity": {"method": "Calculated by the Kubo–Greenwood formula, in r²SCAN without spin, by our plane-wave PAW DFT code, at 500 eV on a shifted 3×3×3 mesh. The formula's delta function is broadened to a half-width of 0.1 eV at 1/e of its height. The conductivity is averaged over the axes. The structure is VASP's relaxed one, with no thermal motion, so the temperature enters only by the Fermi function. Spin–orbit coupling, localisation beyond the cell, and a real sample's impurities, voids and surfaces are left out.", "known_error": "It narrowly missed our bar on 93 measured amorphous metals with under 40% of Mn, Fe and Co. It was about 10% low on average, and the root-mean-square error of the logarithm was 26% (32% among films), against 53% for one constant. By a split made afterwards, the 71 that are based on transition metals give 21% against 28%, with 83% of clearly different pairs in the right order, where our bar is 85%. All ten that measure over 300 µΩ cm came out at 0.4 to 0.7 of that. Only one of the 93 held nitrogen, and none was a boride or phosphide of an early transition metal.", "cautions": ["Some of these results are doubtful; see the notes after them."], "at_300_k_microohm_cm": 167.0, "at_other_broadenings_microohm_cm": {"0.05 eV": 175.0, "0.2 eV": 159.0, "0.4 eV": 151.0}, "notes_on_the_results": {"cautions": ["In this cell, the program found no broadening at which the conductivity is level at 300 K.", "Among the checked alloys that were calculated at 100 to 200 µΩ cm, one constant did as well as this method (22%), so a small difference from another such alloy may not be real."]}}, "density_of_states": {"method": "Our sums over the same levels, in r²SCAN without spin, by our plane-wave PAW DFT code, each broadened by exp(−x²/s²) with s = 0.15 eV, and counting both spins.", "known_error": "It wasn't checked against measurements. A measured Sommerfeld coefficient is larger than the bare one, by the electrons' coupling to vibrations and spins.", "at_the_fermi_level_per_ev_and_atom": 1.1}, "run_times": ["r²SCAN ground state and Kubo–Greenwood sums in our DFT code (102 atoms): 357 s on 16 vCPUs (AMD EPYC)."]}